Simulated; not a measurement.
{"formula": "In2GeSe4", "space_group": "C2/m", "property": "band gap under pressure", "method": {"name": "r²SCAN+rVV10, from cells of slightly less and more volume with the shape and atoms relaxed, at 0 K", "program": "dft", "known_error": "In our tests of r²SCAN on nine mostly stiff crystals without moments, the gap's dE/d ln V was on average 1.0 eV from the measured one and its dE/dP 7 meV per GPa, though a soft crystal's error per GPa can be many times that."}, "caution": "The crystal's structure or ground state is in some doubt; see the notes after the results.", "values": {"gap_slope_with_pressure_meV_per_GPa": -26.5, "gap_slope_with_log_volume_eV": 1.36, "least_direct_gap_slope_with_log_volume_eV": 5.56, "hydrostatic_bulk_modulus_GPa": 51.4}, "structure": {"cell": {"a": 14.169, "b": 3.993, "c": 6.787, "beta": 114.85}, "sites": [["In", "4i", 0.27, 0, 0.2872], ["Ge", "2a", 0, 0, 0], ["Se", "4i", 0.1206, 0, 0.4467], ["Se", "4i", 0.3637, 0, 0.0131]], "relaxed_in": "r²SCAN+rVV10", "starting_structure": "a calculated one from the Alexandria database"}, "ground_state": {"method": "r²SCAN+rVV10", "program": "dft", "energy_above_hull_meV_per_atom": 64, "band_gap_eV": 0.27, "magnetic_order": "none"}, "notes_on_the_results": {"notes": ["With 1% less and more volume (steps of 0.01 in ln V), and the shape and atoms relaxed, the pressure changes by +0.53 and −0.50 GPa, which is a bulk modulus of 51.4 GPa. Each 1% of volume changes a by 0.33%, b by 0.37% and c by 0.21%, and the angles too.", "The r²SCAN+rVV10 gap changes by −14 meV when squeezed and by +13 meV when stretched, so dE/d ln V is 1.36 eV and dE/dP is −26.5 meV per GPa.", "The least direct gap changes by −55 meV when squeezed and by +56 meV when stretched, so its dE/d ln V is 5.56 eV and its dE/dP is −108.2 meV per GPa.", "The remaining notes are on the crystal's structure and ground state.", "In r²SCAN+rVV10, a gap as narrow as this crystal's is often half the real one, or less."]}, "run_times": {"this_property": ["r²SCAN+rVV10 relaxation in a fixed cell, 7 runs (7 atoms, 240 k-points): from 8 s (1 step) to 19 s (5 steps) on 16 vCPUs (AMD EPYC), summing to 81 s.", "r²SCAN+rVV10 single point with band energies, 3 runs (7 atoms, 135 k-points, bands at 205 k-points): 7 to 9 s each on 16 vCPUs (AMD EPYC), summing to 24 s.", "Together these used 28 vCPU-minutes."]}}